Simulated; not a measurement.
{"formula": "Rb3Dy2YS6", "space_group": "C2/m", "property": "band gap", "method": {"name": "HSE06, without phonons or spin–orbit coupling", "program": "our DFT code", "known_error": "In our tests on six semiconductors with 4f electrons in the core, HSE06's gap was narrower than the measured one, mostly an edge of absorption, by 0.35 eV on average and by up to 0.6."}, "notes": ["HSE06's band edges were sought on its k-mesh, at points where the ground state's bands lie at or near their edges, and where its own levels pointed to a narrower gap. So a place that symmetry doesn't fix is usually taken from those bands, and is only rough.", "Real 4f levels can lie within the gap, and absorb light below it.", "Coordinates of k are in the reciprocal axes of the conventional cell.", "The remaining notes are on the crystal's structure and ground state.", "Dy is calculated as trivalent, with its 4f electrons held in the core, so their moment and levels are left out. Its PAW file is pslibrary's, regenerated with an added f projector that was set by agreement with VASP."], "structure": {"cell": {"a": 6.997, "b": 12.12, "c": 7.959, "beta": 107.04}, "sites": [["Rb", "2a", 0, 0, 0], ["Rb", "4g", 0, 0.3334, 0], ["Dy", "4h", 0, 0.1667, 0.5], ["Y", "2d", 0, 0.5, 0.5], ["S", "4i", 0.2308, 0, 0.6938], ["S", "8j", 0.2315, 0.3331, 0.6938]], "relaxed_in": "r²SCAN+rVV10", "starting_structure": "a calculated one from the Alexandria database"}, "values": {"band_gap_eV": 3.22, "gap_type": "indirect", "valence_top_at": "Γ", "conduction_bottom_at": "zone-boundary point k = (0.5, 0.5, −0.5)", "least_direct_gap_eV": 3.62, "least_direct_gap_at": "near k = (0.5, 0.39, −0.5)"}, "ground_state": {"method": "r²SCAN+rVV10", "program": "our DFT code", "energy_above_hull_meV_per_atom": 0, "band_gap_eV": 2.61, "magnetic_order_without_4f_moments": "none"}, "run_times": {"this_property": ["Our DFT code, HSE06 single point with band energies (12 atoms, 30 k-points, bands at 5 k-points): 2.7 min on 16 vCPUs (Intel Xeon)."]}}